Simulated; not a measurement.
{"formula": "HfRh6Ge3P", "space_group": "P-6m2", "property": "plasma frequency and Fermi velocity", "method": {"name": "r²SCAN", "program": "The DFT code and BoltzTraP2 26.3.1", "known_error": "In our tests on 28 metals, its plasma frequencies missed the measured ones by 13% in the median and were mostly too high, most of all in the magnets Fe and FeSn, at 1.7 and 2.6 times the measured."}, "notes": ["BoltzTraP2 interpolated the bands from 273 irreducible k-points. The sums over the Fermi surface are at 300 K, without spin–orbit coupling. The plasma frequency is Drude's, unscreened. All electrons are taken to have one mean free path λ, which isn't calculated. Correlations that make electrons heavier are left out."], "values": {"plasma_frequency_eV": 3.05, "rms_fermi_velocity_1e5_m_per_s": 3.31, "resistivity_times_mean_free_path_1e-16_ohm_m2": 18.9, "lowest_plasma_frequency_eV": 2.92, "highest_plasma_frequency_eV": 3.11, "resistivity_times_mean_free_path_along_best_axis_1e-16_ohm_m2": 17.8, "resistivity_times_mean_free_path_along_worst_axis_1e-16_ohm_m2": 21.4}, "structure": {"cell": {"a": 7.037, "c": 3.759}, "sites": [["Hf", "1a", 0, 0, 0], ["Rh", "3j", 0.5272, 0.4728, 0], ["Rh", "3k", 0.1986, 0.8014, 0.5], ["Ge", "3k", 0.8059, 0.1941, 0.5], ["P", "1c", "1/3", "2/3", 0]], "relaxed_in": "r²SCAN", "starting_structure": "a calculated one, made by putting other elements into a structure from the Materials Project or the Crystallography Open Database and relaxing it with the learned potential PET-OMat"}, "ground_state": {"method": "r²SCAN", "program": "dft", "energy_above_hull_meV_per_atom": 72, "magnetic_order": "none"}, "notes_on_the_results": {"notes": ["The plasma frequency is 3.11 eV in the ab plane and 2.92 along c, with a root mean square of 3.05. On their own k-mesh, these sums have 0.48 states per eV and atom at the Fermi level.", "The resistivity times λ is 17.8 × 10⁻¹⁶ Ω m² in the ab plane and 21.4 along c, with a harmonic mean of 18.9."]}, "run_times": {"this_property": ["r²SCAN single point with band energies (11 atoms, 396 k-points, bands at 56 k-points): 29 s on 4 vCPUs (AMD EPYC).", "r²SCAN single point with band energies, 4 runs (11 atoms, 396 k-points): from 11 s (bands at 140 k-points) to 30 s (bands at 320 k-points) on 16 vCPUs (AMD EPYC), summing to 87 s.", "BoltzTraP2, band interpolation and Boltzmann transport, 3 runs (11 atoms): from 3 s (5 bands, 56 irreducible k-points) to 3 s (5 bands, 273 irreducible k-points) on 4 vCPUs (AMD EPYC), summing to 9 s.", "Together these used 26 vCPU-minutes."]}}